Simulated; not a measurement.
{"formula": "Ti4AuZn", "space_group": "P4/mmm", "property": "relaxed structure and formation energy", "method": {"name": "r²SCAN", "program": "our DFT code", "known_error": "On alloys and other crystals with few anions or none in our tests, it missed measured formation enthalpies by 0.05 eV per atom and volumes by 1.5% on average. Its competing phases and elements may have used any of our builds. Put on one zero, their energies agreed within 0.13 meV per atom in nine of ten, but about one magnetic run in fifty ended in another state."}, "notes": ["A learned potential took the relaxation's first steps, and DFT finished it. No distortion of lower symmetry was looked for, except any that an order of spins or orbitals brings, so the crystal may be unstable against one.", "The values with spin–orbit coupling rest on a further run, with no atom moved. All the others leave it out. In our tests on six compounds, our DFT code and VASP differed by 0.01 eV per atom on average in the coupling's effect on the formation energy.", "The hull is built from a list of measured and predicted phases of these elements, in the same method. Most of those were relaxed by a learned potential and then loosely by DFT, which in a few left the potential's cell as it was.", "In our tests the cohesive energies of 22 transition metals missed by 0.4 eV per atom on average, and a compound carries its elements' errors in proportion.", "The states at the Fermi level are averaged over about 0.1 eV.", "A label such as Ti1 counts that element's sites, in the structure's order.", "The formation energy is relative to ω-Ti (lower in r²SCAN than its usual form), fcc Au and hcp Zn.", "Our list of phases has no other structure of this formula, so none was compared."], "values": {"formation_energy_eV_per_atom": -0.281, "energy_above_hull_meV_per_atom": 65, "cohesive_energy_eV_per_atom": 4.22, "band_gap_eV": 0.0, "states_at_fermi_level_per_eV_per_atom": 0.64, "unenhanced_sommerfeld_coefficient_mJ_per_K2_per_mol_of_atoms": 1.52, "density_g_per_cm3": 7.61, "volume_Å3_per_atom": 16.5, "magnetic_order": "none", "formation_energy_with_spin_orbit_eV_per_atom": -0.293, "band_gap_with_spin_orbit_eV": 0.0, "states_at_fermi_level_with_spin_orbit_per_eV_per_atom": 0.65, "dimensions_of_bonding": 3, "is_polar": false, "nearest_neighbours_Å": {"Ti–Zn": 2.74, "Ti–Ti": 2.81, "Ti–Au": 2.85}, "neighbours": {"Ti1": "4 Zn at 2.74 Å and 9 Ti (4 at 2.81, 4 at 3.03 and 1 at 3.41 Å)", "Ti2": "8 Ti (4 at 2.81 and 4 at 3.03 Å) and 4 Au at 2.85 Å [cuboctahedron]", "Au": "8 Ti at 2.85 Å and 4 Au at 3.03 Å [cuboctahedron]", "Zn": "8 Ti at 2.74 Å and 4 Zn at 3.03 Å [distorted cuboctahedron]"}, "lowest_mixture_of_other_formulas": [{"formula": "Ti3Au", "space_group": "Pm-3n", "share_of_atoms": 0.667, "formation_energy_eV_per_atom": -0.387, "structure_is_from": "the Materials Project"}, {"formula": "TiZn", "space_group": "P4/mmm", "share_of_atoms": 0.333, "formation_energy_eV_per_atom": -0.263, "structure_is_by_analogy": true}], "energy_above_that_mixture_meV_per_atom": 65}, "structure": {"cell": {"a": 3.03, "c": 10.78}, "sites": [["Ti", "2g", 0, 0, 0.342], ["Ti", "2h", 0.5, 0.5, 0.1737], ["Au", "1a", 0, 0, 0], ["Zn", "1d", 0.5, 0.5, 0.5]], "relaxed_in": "r²SCAN", "before_relaxation": {"source": "a calculated one from the Open Quantum Materials Database", "space_group": "P4/mmm", "cell": {"a": 3.052, "c": 10.649}, "sites": [["Ti", "2g", 0, 0, 0.341], ["Ti", "2h", 0.5, 0.5, 0.1762], ["Au", "1a", 0, 0, 0], ["Zn", "1d", 0.5, 0.5, 0.5]]}}, "notes_on_the_results": {"notes": ["No lower state came from starting with parallel spins."]}, "run_times": {"relaxation_and_ground_state": ["The learned potential PET-MAD, first guess at the structure, which DFT may not use (6 atoms): 21 s on 4 vCPUs (Intel Xeon).", "Our DFT code, r²SCAN single point, 5 runs (6 atoms): from 6 s (324 k-points, light settings) to 14 s (324 k-points, spin-polarised, light settings) on 4 vCPUs (Intel Xeon), summing to 53 s.", "Our DFT code, r²SCAN relaxation (6 atoms, 392 k-points, 6 steps): 20 s on 4 vCPUs (Intel Xeon).", "Our DFT code, r²SCAN single point with band energies (6 atoms, 486 k-points, bands at 207 k-points): 23 s on 4 vCPUs (Intel Xeon).", "Our DFT code, r²SCAN single point with density of states (6 atoms, 200 k-points, 1,600-point k-mesh for the density of states): 18 s on 4 vCPUs (Intel Xeon).", "Our DFT code, r²SCAN+SOC single point with density of states (6 atoms, 200 k-points, 1,600-point k-mesh for the density of states): 22 s on 16 vCPUs (AMD EPYC).", "Together these used 15 vCPU-minutes."]}}